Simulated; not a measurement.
{"formula": "LaScGe", "space_group": "I4/mmm", "property": "Bader charges", "method": {"name": "r²SCAN, with Bader's analysis of the density", "program": "our DFT code", "known_error": "In our tests on over 100 crystals, our DFT code's and VASP's mean charges of an element differed by 0.01 e in the median, and by about 0.3 e at most, in perchlorates, where our DFT code's match a calculation with all the electrons."}, "notes": ["A Bader charge is not an oxidation state: in a salt it's usually smaller, and in an alloy it also counts how the atoms share the space.", "Our own script averages the atoms' charges, and gives any maximum of the density on a bond between two like atoms of a non-metal or metalloid to those atoms.", "Electrons between the atoms, as in an electride, count as an atom's unless the density has a maximum there.", "The remaining notes are on the crystal's structure and ground state.", "r²SCAN can give a metal moments that are too large, or that the real one lacks, and can choose the wrong order."], "values": {"mean_charges_e": {"La": 1.2, "Sc": 0.99, "Ge": -2.19}, "mean_basin_volumes_Å3": {"La": 27.0, "Sc": 16.4, "Ge": 34.8}}, "structure": {"cell": {"a": 4.371, "c": 16.371}, "sites": [["La", "4e", 0, 0, 0.1771], ["Sc", "4c", 0, 0.5, 0], ["Ge", "4e", 0, 0, 0.3819]], "relaxed_in": "r²SCAN", "starting_structure": "a calculated one from the Materials Project"}, "ground_state": {"method": "r²SCAN", "program": "our DFT code", "energy_above_hull_meV_per_atom": 0, "magnetic_order": "ferromagnetic"}, "run_times": {"this_property": ["Our DFT code, r²SCAN single point with Bader charges (6 atoms, 576 k-points, spin-polarised): 40 s on 4 vCPUs (AMD EPYC)."]}}